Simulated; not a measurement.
{"formula": "LaPdCuAl5", "space_group": "Imm2", "property": "phonon-limited electrical resistivity", "method": {"name": "Harmonic phonons and their coupling to the electrons by linear response in r²SCAN, without spin–orbit coupling, and then the Boltzmann equation, whose result our own script scales to the converged plasma energy", "program": "dft", "known_error": "In our tests it gave 0.35 to 1.6 times the measured resistivities of 37 compounds, and typically 0.85 times."}, "notes": ["The mesh of phonons stands for a supercell 12 Å wide. The electrons' smearing of 0.4 eV, with which the phonons were calculated, can hide a weak charge-density wave. For the sums over the Fermi surface, the phonons and their coupling were interpolated onto a much denser mesh.", "The resistivity that is given without an axis is the inverse of the conductivity's mean over directions, the mean free path is a mean too, and the plasma energy a root mean square.", "In our tests on 20 superconductors, λ in r²SCAN was typically 1.5 times the value inferred from experiment."], "caution": "Some of these results are doubtful; see the notes after them.", "values": {"resistivity_300K_microohm_cm": 20, "resistivity_by_axis_300K_microohm_cm": {"a": 16, "b": 26, "c": 20}, "resistivity_rise_300K_percent_per_K": 0.37, "resistivity_77K_microohm_cm": 2.9, "resistivity_of_8nm_wire_along_best_of_three_axes_300K_microohm_cm": 34, "current_weighted_mean_free_path_300K_nm": 9.6, "drude_lifetime_300K_fs": 12, "electronic_thermal_conductivity_by_wiedemann_franz_300K_W_per_m_K": 37, "plasma_energy_eV": 4.5, "plasma_energy_by_axis_eV": {"a": 5.0, "b": 4.0, "c": 4.3}, "root_mean_square_fermi_speed_1e6_m_per_s": 0.66, "states_of_both_spins_at_fermi_level_per_eV_per_atom": 0.32, "electron_phonon_coupling_lambda": 0.36, "transport_electron_phonon_coupling": 0.36, "phonon_energy_below_which_half_of_the_transport_coupling_lies_meV": 17, "phonon_energy_below_which_half_of_the_resistivity_at_77K_lies_meV": 13}, "structure": {"cell": {"a": 4.089, "b": 7.204, "c": 9.81}, "sites": [["La", "2a", 0, 0, 0], ["Pd", "2b", 0, 0.5, 0.2335], ["Cu", "2b", 0, 0.5, 0.7486], ["Al", "2b", 0, 0.5, 0.9887], ["Al", "4d", 0, 0.1865, 0.3425], ["Al", "4d", 0, 0.1884, 0.6459]], "relaxed_in": "r²SCAN", "starting_structure": "a calculated one from the Open Quantum Materials Database"}, "ground_state": {"method": "r²SCAN", "program": "dft", "energy_above_hull_meV_per_atom": 0, "magnetic_order": "none"}, "notes_on_the_results": {"notes": ["In μΩ cm, the resistivity is 1207 times the transport coupling, λ_tr, over the square of the plasma energy in eV, times 0.94 for how fully 300 K excites the phonons, and times 0.95 for the rest: the current favours the states that scatter least, and the bands change within kT of the Fermi level. The rise with temperature and the value at 77 K are by Ziman's formula, which at 77 K lay 10 to 80% above the full Boltzmann equation in our tests.", "The wire is a square one along a, the best of three directions at right angles, whose walls scatter every electron diffusely. Wires in other directions may differ: in our two tests on cubic metals, they gave up to 7% more in NiAl, and about twice as much in ReO₃.", "The mean free path isn't scaled to the converged plasma energy, and its convergence with the mesh for the Fermi surface wasn't checked. With an eighth of the points on the mesh for the Fermi surface, the resistivity comes out 1% lower, and the wire's differs by 1%. The full mesh's density of states is within 3% of the converged one. The phonons' own mesh wasn't refined. At q = (0.5, 0, 0.5) and q = (0.5, 0.5, 0) in the reciprocal axes of the cell that is given, where a distortion would double the primitive cell, the phonons are merely interpolated, so an instability there could be missed."]}, "run_times": {"this_property": ["r²SCAN single point, 2 runs (8 atoms): 8 s (72 k-points) and 33 s (640 k-points) on 4 vCPUs (Intel Xeon).", "r²SCAN relaxation (8 atoms, 288 k-points, 4 steps): 17 s on 16 vCPUs (Intel Xeon).", "r²SCAN DFPT electron–phonon coupling with its ground state, Boltzmann resistivity and Eliashberg equations (8 atoms, 324 k-points, 12-point q-mesh, 6,144-point fine k- and q-mesh): 32 min on 60 vCPUs (Intel Xeon).", "Together these used 32 vCPU-hours."]}}